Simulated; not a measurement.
{"formula": "BaCaMg2Ge2", "space_group": "P-3m1", "property": "plasma frequency and Fermi velocity", "method": {"name": "r²SCAN", "program": "The DFT code and BoltzTraP2 26.3.1", "known_error": "In our tests on 28 metals, its plasma frequencies missed the measured ones by 13% in the median and were mostly too high, most of all in the magnets Fe and FeSn, at 1.7 and 2.6 times the measured."}, "notes": ["BoltzTraP2 interpolated the bands from 161 irreducible k-points. The sums over the Fermi surface are at 300 K, without spin–orbit coupling. The plasma frequency is Drude's, unscreened. All electrons are taken to have one mean free path λ, which isn't calculated. Correlations that make electrons heavier are left out."], "caution": "Some of these results are doubtful; see the notes after them.", "values": {"plasma_frequency_eV": 1.45, "rms_fermi_velocity_1e5_m_per_s": 4.8, "resistivity_times_mean_free_path_1e-16_ohm_m2": 117, "lowest_plasma_frequency_eV": 1.37, "highest_plasma_frequency_eV": 1.6, "resistivity_times_mean_free_path_along_best_axis_1e-16_ohm_m2": 105, "resistivity_times_mean_free_path_along_worst_axis_1e-16_ohm_m2": 124}, "structure": {"cell": {"a": 4.724, "c": 8.215}, "sites": [["Ba", "1a", 0, 0, 0], ["Ca", "1b", 0, 0, 0.5], ["Mg", "2d", "1/3", "2/3", 0.3223], ["Ge", "2d", "1/3", "2/3", 0.7146]], "relaxed_in": "r²SCAN", "starting_structure": "a calculated one from the Alexandria database"}, "ground_state": {"method": "r²SCAN", "program": "dft", "energy_above_hull_meV_per_atom": 66, "magnetic_order": "none"}, "notes_on_the_results": {"notes": ["The plasma frequency is 1.37 eV in the ab plane and 1.60 along c, with a root mean square of 1.45. On their own k-mesh, these sums have 0.093 states per eV and atom at the Fermi level.", "The resistivity times λ is 124 × 10⁻¹⁶ Ω m² in the ab plane and 105 along c, with a harmonic mean of 117.", "In this method it has few carriers, whose number rests on a slight overlap of the bands, so these figures are only rough."]}, "run_times": {"this_property": ["r²SCAN single point with band energies, 2 runs (6 atoms, 375 k-points): 14 s (bands at 69 k-points) and 18 s (bands at 161 k-points) on 4 vCPUs (AMD EPYC).", "r²SCAN single point with band energies (6 atoms, 375 k-points, bands at 320 k-points): 11 s on 16 vCPUs (AMD EPYC).", "BoltzTraP2, band interpolation and Boltzmann transport, 2 runs (6 atoms, 4 bands): 5 s (69 irreducible k-points) and 6 s (161 irreducible k-points) on 4 vCPUs (Intel Xeon).", "Together these used 5.8 vCPU-minutes."]}}